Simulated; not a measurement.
{"formula": "SnS0.9Te0.1", "space_group": "Pnma", "property": "random alloy", "of": {"alloy": "SnS1-xTex", "x": 0.1}, "method": {"name": "r²SCAN+rVV10 on a special quasirandom cell of 80 atoms, at 0 K and without the entropy of mixing; the gap is HSE06's without spin–orbit coupling, self-consistent on one k-point, plus what a dense mesh adds in the end members, and with degenerate band edges averaged", "program": "The DFT code, and icet 4.0 for the arrangement", "known_error": "In our tests on 150 semiconductors to which it gave 1 to 4 eV, HSE06 missed the measured gap by 0.3 eV on average, and was up to about 1 eV too narrow in ionic ones."}, "notes": ["A point with no name holds a band edge of an end member, and in the alloy may lie on a valley's slope.", "The cell holds only 4 Te atoms, so it is a rough stand-in for a random alloy, above all for the bowing.", "The distances are means over each shared site's 3 nearest atoms.", "Our list of phases has no other structure of this formula, so none was compared.", "Coordinates of k are in the reciprocal axes of the conventional cell."], "values": {"band_gap_eV": 1.15, "band_gap_with_spin_orbit_eV": 1.13, "gap_type": "indirect", "valence_top_at": "near k = (0, 0, 0.46)", "conduction_bottom_at": "near k = (0, 0.32, 0)", "least_direct_gap_eV": 1.41, "gaps_to_the_conduction_edge_at_other_points_eV": {"Γ": 1.37, "near k = (0, 0.49, 0.12)": 1.44}, "bowing_at_this_x_eV": 0.32, "end_members_gaps_in_this_structure_eV": {"SnS": 1.18, "SnTe": 0.47}, "mixing_energy_meV_per_atom": 13.4, "interaction_parameter_eV_per_shared_site": 0.298, "formation_energy_eV_per_atom": -0.484, "density_g_per_cm3": 5.22, "volume_Å3_per_atom": 25.52, "volume_above_vegards_law_percent": 1.0, "mean_nearest_neighbour_distances_Å": {"Sn–S": 2.64, "Sn–Te": 2.93}}, "structure": {"cell": {"a": 11.324, "b": 3.997, "c": 4.511}, "sites": [["Sn", "4c", 0.1192, 0.25, 0.1248], [{"S": 0.9, "Te": 0.1}, "4c", 0.3501, 0.25, 0.0106]], "relaxed_in": "r²SCAN+rVV10", "starting_structure": "one between the relaxed SnS and SnTe, both begun in the structure of SnS, which is a measured one from the Crystallography Open Database"}, "ground_state": {"method": "r²SCAN+rVV10", "program": "dft", "energy_above_hull_meV_per_atom": 15}, "notes_on_the_results": {"notes": ["The gap with spin–orbit coupling is HSE06's, less the 0.02 eV that the coupling takes from r²SCAN+rVV10's gap in this cell.", "The bowing is of the gap from near k = (0, 0, 0.46) to near k = (0, 0.32, 0), which is 1.18 eV in SnS and 1.15 in SnTe.", "The structure is the supercell's average, in SnS's symmetry, and the atoms lie up to 0.30 Å from its sites. A learned potential took the relaxation's first steps, and DFT finished it.", "The formation energy is relative to grey Sn, orthorhombic S₈ and trigonal Te."]}, "run_times": {"this_property": ["r²SCAN+rVV10 single point, 7 runs (8 atoms): from 5 s (32 k-points) to 12 s (80 k-points) on 4 vCPUs, summing to 60 s.", "r²SCAN+rVV10 relaxation, 2 runs (8 atoms, 9 steps): 12 s (50 k-points) and 20 s (210 k-points) on 4 vCPUs.", "r²SCAN+rVV10 relaxation, 3 runs: from 13 s (8 atoms, 168 k-points, 8 steps) to 2.3 min (80 atoms, 2×2×2 k-mesh, 7 steps) on 16 vCPUs (AMD EPYC), summing to 2.8 min.", "r²SCAN+rVV10 single point with band energies, 10 runs: from 5 s (8 atoms, 50 k-points, bands at 25 k-points) to 4.0 min (80 atoms, 1 k-point, bands at 8 k-points) on 4 vCPUs, summing to 5.2 min.", "r²SCAN+rVV10 single point with band energies (8 atoms, 100 k-points, bands at 121 k-points): 12 s on 16 vCPUs (AMD EPYC).", "r²SCAN+rVV10+SOC single point with band energies, 3 runs (8 atoms): from 10 s (10 k-points, bands at 9 k-points) to 31 s (32 k-points, bands at 15 k-points) on 4 vCPUs, summing to 60 s.", "r²SCAN+rVV10+SOC single point with band energies (80 atoms, 1 k-point, bands at 2 k-points): 92 s on 16 vCPUs (AMD EPYC).", "The learned potential PET-MAD, first guess at the structure, which DFT may not use (8 atoms): 11 s on 4 vCPUs (AMD EPYC).", "The learned potential PET-MAD, relaxations of the shaken end members, with the choice of their supercell (80 atoms): 49 s on 4 vCPUs (AMD EPYC).", "HSE06 single point with band energies, 4 runs (8 atoms, bands at 9 k-points): from 16 s to 2.0 min (both of those: 72 k-points) on 16 vCPUs (Intel Xeon), summing to 5.3 min.", "icet and the learned potential PET-MAD, search for a special quasirandom structure, and its relaxation to start DFT from (80 atoms): 71 s on 4 vCPUs (AMD EPYC).", "HSE06 single point with unfolded bands, 2 runs (80 atoms, 1 k-point): 47 min (bands at 5 k-points) and 47 min (bands at 2 k-points) on 16 vCPUs.", "Together these used 28 vCPU-hours.", "Of these, the runs added for a random alloy's supercell (methods run: r²SCAN+rVV10, a learned potential, HSE06, r²SCAN+rVV10+SOC) used 28 vCPU-hours.", "A calculation may also rest on runs that weren't added for it.", "Its runs, timed or not, include those on its pure end members."]}}